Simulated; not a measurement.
{"formula": "Sc2Pd2Ge3", "space_group": "Cmcm", "property": "electric field gradients and quadrupole couplings", "method": {"name": "r²SCAN", "program": "our DFT code", "known_error": "In our tests on 74 crystals, 83 quadrupole couplings of various elements lay typically 10% from the measured ones, and within 25% four times in five, though small ones can be far off."}, "notes": ["The gradients are for atoms at rest. Vzz is the tensor's principal value of largest size. A coupling is the size of eQVzz/h, for the isotope's tabulated quadrupole moment Q (Stone, IAEA, INDC(NDS)-0833, 2021). A site's number counts its element's sites in the structure's order.", "The gradient at Pd is what is left of large parts that cancel. In our repeats of gradients over 0.3 × 10²¹ V/m² that passed our other checks, our DFT code's and VASP's sizes differed by over a quarter at 3 of 36 sites of Pd and 12 of 55 of Pt."], "caution": "Some of these results are doubtful; see the notes after them.", "structure": {"cell": {"a": 4.027, "b": 17.623, "c": 6.926}, "sites": [["Sc", "4c", 0, 0.0525, 0.25], ["Sc", "4c", 0, 0.8462, 0.25], ["Pd", "8f", 0, 0.306, 0.5472], ["Ge", "4c", 0, 0.224, 0.25], ["Ge", "8f", 0, 0.4372, 0.0675]], "relaxed_in": "r²SCAN", "starting_structure": "a calculated one from the Alexandria database"}, "values": {"sites": {"Sc1": {"Vzz_1e21_V_per_m2": -0.37, "asymmetry": 0.51, "Vzz_axis": "along b (towards a neighbouring Ge)", "isotope": "45Sc", "quadrupole_coupling_size_MHz": 1.98, "highest_NQR_line_MHz": 0.413}, "Sc2": {"Vzz_1e21_V_per_m2": 0.73, "asymmetry": 0.04, "Vzz_axis": "along c", "isotope": "45Sc", "quadrupole_coupling_size_MHz": 3.87, "highest_NQR_line_MHz": 0.828}, "Pd": {"Vzz_1e21_V_per_m2": -2.17, "asymmetry": 0.41, "isotope": "105Pd", "quadrupole_coupling_size_MHz": 34.6, "highest_NQR_line_MHz": 10.1}, "Ge1": {"Vzz_1e21_V_per_m2": -5.58, "asymmetry": 0.98, "isotope": "73Ge", "quadrupole_coupling_size_MHz": 26.5, "highest_NQR_line_MHz": 4.04}, "Ge2": {"Vzz_1e21_V_per_m2": 6.36, "asymmetry": 0.66, "isotope": "73Ge", "quadrupole_coupling_size_MHz": 30.1, "highest_NQR_line_MHz": 4.84}}}, "ground_state": {"method": "r²SCAN", "program": "our DFT code", "energy_above_hull_meV_per_atom": 64, "magnetic_order": "none"}, "notes_on_the_results": {"notes": ["At Pd, Ge1 and Ge2, a coarser mesh of k-points may change the gradient by up to a quarter, or by 0.04 × 10²¹ V/m² where it is small.", "Where the asymmetry is near 1, Vzz's sign and axis say little."]}, "run_times": {"this_property": ["Our DFT code, r²SCAN single point with electric field gradients, 2 runs (14 atoms): 8 s (360 k-points) and 15 s (864 k-points) on 16 vCPUs (AMD EPYC)."]}}